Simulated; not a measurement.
{"formula": "MgFeAl4", "space_group": "Pmma", "property": "magnetic ground state among collinear orders", "method": {"name": "r²SCAN", "program": "dft", "known_error": "On metals of V to Ni other than oxides and halides in our tests, it told rightly whether a magnet has a net moment or is an antiferromagnet in 82 of 96, made strong magnets' net moments 14% too large on average, and gave moments to 13 of 22 that have no magnetic order. Its competing phases and elements may have used any of our builds. Put on one zero, their energies agreed within 0.13 meV per atom in nine of ten, but about one magnetic run in fifty ended in another state."}, "notes": ["The moments are spins alone, and a site's is that within a sphere whose radius is about 0.4 of its atom's shortest bond.", "A label such as Al1 counts that element's sites, in the structure's order.", "Moments that are too large can reverse the polarisation's sign, as they do in iron.", "r²SCAN puts the magnetic metals Cr, Fe and Co too low in energy beside many of their compounds, so one that has been made can seem unstable, most of all where that element is among its competing phases.", "In our tests r²SCAN made most magnetic metals' net moments too large, a few by over half. A weak moment can be several times too large, and even a large one may not be real."], "caution": "Some of these results are doubtful; see the notes after them.", "structure": {"cell": {"a": 8.218, "b": 3.367, "c": 6.94}, "sites": [["Mg", "2e", 0.25, 0, 0.4254], ["Fe", "2e", 0.25, 0, 0.8184], ["Al", "2a", 0, 0, 0], ["Al", "2f", 0.25, 0.5, 0.0764], ["Al", "4j", 0.0559, 0.5, 0.6892]], "relaxed_in": "r²SCAN", "starting_structure": "a calculated one from the Alexandria database"}, "values": {"magnetic_order": "ferromagnetic", "kind_of_order_is_decided_in_this_method": true, "net_moment_μB_per_formula_unit": 0.96, "magnetisation_T": 0.12, "site_moments_μB": {"Fe": 1.23, "Al1": -0.03, "Al3": -0.03}, "spin_polarisation_at_fermi_level_percent": -4, "list_of_orders": [{"order": "parallel spins", "energy_meV_per_magnetic_atom": 0}, {"order": "spins opposed in none of the Fe–Fe pairs at 3.33 Å, half at 4.83 Å, half at 6.07 Å and none at 6.97 Å", "energy_meV_per_magnetic_atom": 6.1}, {"order": "spins opposed in none of the Fe–Fe pairs at 3.33 Å, all at 4.83 Å, none at 6.07 Å and all at 6.97 Å", "energy_meV_per_magnetic_atom": 12.3}, {"order": "spins opposed in none of the Fe–Fe pairs at 3.33 Å, all at 4.83 Å, all at 6.07 Å and none at 6.97 Å", "energy_meV_per_magnetic_atom": 12.7}, {"order": "spins opposed in all of the Fe–Fe pairs at 3.33 Å, all at 4.83 Å, none at 6.07 Å and all at 6.97 Å", "energy_meV_per_magnetic_atom": 98}]}, "ground_state": {"method": "r²SCAN", "program": "dft", "energy_above_hull_meV_per_atom": 57}, "notes_on_the_results": {"notes": ["By their coarse meshes of k-points, the list's energies can be several meV off.", "The polarisation is averaged over about 0.1 eV, and is negative since it favours the minority spin.", "This is the lowest state found from 20 collinear starts. The list's distances and energies, per Fe, are from rougher runs with fewer k-points, on the structure relaxed from parallel spins. With the two compared states relaxed and with the full k-points, the best other state lies 4.5 meV per Fe higher. The list leaves out further states, from +14.0 up."]}}